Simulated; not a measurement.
{"formula": "UNi2As2", "space_group": "P4/nmm", "property": "band gap", "method": {"name": "HSE06, without phonons or spin–orbit coupling", "program": "dft", "known_error": "In our tests HSE06 closed several narrow gaps, of up to 0.3 eV, and an optical one of 0.75 eV. A zero can also be false where the real crystal has a lower symmetry."}, "notes": ["The run keeps the crystal's symmetry, so it could miss a gap that needs orbitals or charges to order.", "The remaining notes are on the crystal's structure and ground state.", "A real form can lie above another if it is made at high pressure or temperature. DFT can also misrank two forms, as r²SCAN puts rutile above anatase, and hcp Co above bcc.", "A partly filled 5f shell has several states in r²SCAN, and a calculation can end in one that is up to 0.1 eV per atom above the lowest, with another gap and another ranking of the magnetic orders. In our tests, r²SCAN's volumes for metals with moments on uranium ran from 4% too small to 7% too large.", "DFT can miss strong correlation in the 5f bands of uranium, so the real states at the Fermi level may be quite different.", "r²SCAN can give a metal moments that are too large, or that the real one lacks, and can choose the wrong order."], "caution": "The crystal's structure or ground state is in some doubt; see the notes after the results.", "values": {"band_gap_eV": 0.0}, "structure": {"origin_choice": 2, "cell": {"a": 4.195, "c": 9.189}, "sites": [["U", "2c", 0.25, 0.25, 0.2471], ["Ni", "2a", 0.75, 0.25, 0], ["Ni", "2c", 0.25, 0.25, 0.6167], ["As", "2b", 0.75, 0.25, 0.5], ["As", "2c", 0.25, 0.25, 0.8701]], "relaxed_in": "r²SCAN", "starting_structure": "a calculated one from the Materials Project"}, "ground_state": {"method": "r²SCAN", "program": "dft", "energy_above_hull_meV_per_atom": 24, "band_gap_eV": 0.0, "band_gap_with_spin_orbit_eV": 0.0, "magnetic_order": "antiferromagnetic", "kind_of_order_is_decided_in_this_method": false}, "notes_on_the_results": {"notes": ["The remaining notes are on the crystal's structure and ground state.", "The crystal lies 24 meV per atom above another structure of this formula, one built by analogy with a form of ThNi₂P₂, in space group Pnma.", "The ground state's moments on uranium are the spins alone, without the orbital moments that spin–orbit coupling brings. The real moments on uranium, and their order, may be quite different, and in many such metals they vanish.", "The magnetic order is undecided, since the lowest states are too close to rank with confidence.", "In its magnetic order, a distortion strains the crystal by up to 0.6%, which is averaged out in the structure that is given.", "Spin–orbit coupling takes the ground state's density of states at the Fermi level from 0.52 to 0.64 per eV per atom."]}, "run_times": {"this_property": ["HSE06 single point with band energies, 2 runs (20 atoms, 75 k-points, bands at 18 k-points, spin-polarised): 30 to 45 min each on 32 vCPUs (AMD EPYC).", "PBEsol+U single point, 3 runs (20 atoms, 8 k-points, spin-polarised): 25 to 67 s each on 4 vCPUs (AMD EPYC), summing to 2.1 min.", "PBEsol+U search for the lowest filling of the orbitals (20 atoms, 8 k-points, spin-polarised, light settings): 91 s on 4 vCPUs (AMD EPYC).", "PBEsol+U single point, with its SCF unconverged (20 atoms, 8 k-points, spin-polarised): 66 s on 4 vCPUs (AMD EPYC).", "HSE06 single point with band energies, with its SCF unconverged, 4 runs (20 atoms, 75 k-points, bands at 18 k-points, spin-polarised): 7.1 to 16 min each on 32 vCPUs (AMD EPYC), summing to 52 min.", "Together these used 68 vCPU-hours."]}}